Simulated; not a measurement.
{"series": "Ions by the loss of SiH3 from Si(SiH3)ₙ, in the gas", "what_changes": "the number of SiH3 ligands, n", "about": "These values are gathered from the members' own records, and the series may have further members that aren't given here. A pair of members is compared in the methods that have both. The methods disagree on it if two put it in opposite orders, each by more than any stated margin, and it's otherwise too close to tell if one is within that margin. Signs are counted likewise. A percentage is null where the mean size is within the margin. Agreement between methods doesn't show that they're right.", "quantities": [{"quantity": "the threshold at 0 K of dissociative attachment, with the electron on what is lost, in eV", "methods_and_checks": ["A threshold is the least energy that an electron has to bring for the parts at rest, with no barrier or resonance calculated, and a negative one means that the step gives out energy. Single points in PySCF, in a triple-zeta basis with diffuse functions (quadruple zeta for CCSD(T)), on ωB97X-D3(BJ) structures, with a shared spin–orbit shift and, unless the value is vertical, zero-point energy. A member may never have been made. Each ion has the lowest form that any start reached. Other isomers weren't searched for, and may lie lower. Thresholds of attachment aren't checked against measurements."], "members": [{"member": "e⁻ + Si(SiH3) → Si + SiH3⁻", "ωB97M-V": 1.09, "PBE0-D3(BJ)": 1.2, "r²SCAN-D4": 1.14, "B2GP-PLYP-D3(BJ)": 1.21, "CCSD(T)": 1.1}, {"member": "e⁻ + Si(SiH3)2 → Si(SiH3) + SiH3⁻", "ωB97M-V": 1.29, "PBE0-D3(BJ)": 1.34, "r²SCAN-D4": 1.27, "B2GP-PLYP-D3(BJ)": 1.4, "CCSD(T)": 1.28}, {"member": "e⁻ + Si(SiH3)3 → Si(SiH3)2 + SiH3⁻", "ωB97M-V": 1.09, "PBE0-D3(BJ)": 1.5, "r²SCAN-D4": 1.55, "B2GP-PLYP-D3(BJ)": 1.47, "CCSD(T)": 1.26}, {"member": "e⁻ + Si5H12 → Si(SiH3)3 + SiH3⁻", "ωB97M-V": 1.71, "PBE0-D3(BJ)": 1.74, "r²SCAN-D4": 1.63, "B2GP-PLYP-D3(BJ)": 1.86, "CCSD(T)": 1.75}], "agreement": {"margin": 0.05, "all methods": {"on_each_member's_sign": {"agree": 4, "disagree": 0}, "on_each_pair's_order": {"agree": 4, "disagree": 1, "too_close_to_tell": 1}}, "PBE0-D3(BJ) against ωB97M-V": {"on_each_member's_sign": {"agree": 4, "disagree": 0}, "on_each_pair's_order": {"agree": 4, "disagree": 1, "too_close_to_tell": 1}, "mean_difference": 0.15, "mean_absolute_difference_as_percent_of_the_mean_size": 11.6, "mean_absolute_difference_in_changes_between_members_as_percent_of_their_mean_size": 58.3}, "r²SCAN-D4 against ωB97M-V": {"on_each_member's_sign": {"agree": 4, "disagree": 0}, "on_each_pair's_order": {"agree": 4, "disagree": 1, "too_close_to_tell": 1}, "mean_difference": 0.102, "mean_absolute_difference_as_percent_of_the_mean_size": 11.8, "mean_absolute_difference_in_changes_between_members_as_percent_of_their_mean_size": 82.0}, "B2GP-PLYP-D3(BJ) against ωB97M-V": {"on_each_member's_sign": {"agree": 4, "disagree": 0}, "on_each_pair's_order": {"agree": 4, "disagree": 1, "too_close_to_tell": 1}, "mean_difference": 0.19, "mean_absolute_difference_as_percent_of_the_mean_size": 14.7, "mean_absolute_difference_in_changes_between_members_as_percent_of_their_mean_size": 40.8}, "CCSD(T) against ωB97M-V": {"on_each_member's_sign": {"agree": 4, "disagree": 0}, "on_each_pair's_order": {"agree": 4, "disagree": 0, "too_close_to_tell": 2}, "mean_difference": 0.0525, "mean_absolute_difference_as_percent_of_the_mean_size": 4.4, "mean_absolute_difference_in_changes_between_members_as_percent_of_their_mean_size": 27.7}}}, {"quantity": "the threshold at 0 K of dissociative ionisation, in eV", "methods_and_checks": ["A threshold is the least energy that an electron has to bring for the parts at rest, with no barrier or resonance calculated, and a negative one means that the step gives out energy. Single points in PySCF, in a triple-zeta basis with diffuse functions (quadruple zeta for CCSD(T)), on ωB97X-D3(BJ) structures, with a shared spin–orbit shift and, unless the value is vertical, zero-point energy. A member may never have been made. Each ion has the lowest form that any start reached. Other isomers weren't searched for, and may lie lower. The check that follows covers only the members that are marked as within it. On 16 measured thresholds of dissociative ionisation (of halomethanes, three hydrides and three carbonyls), ωB97M-V is off by a mean of 0.25 eV (2.1%), which passes the limit of 3% that was set beforehand, as do its trends."], "members": [{"member": "e⁻ + Si(SiH3) → Si⁺ + SiH3 + 2 e⁻", "ωB97M-V": 10.43, "PBE0-D3(BJ)": 10.71, "r²SCAN-D4": 10.7, "B2GP-PLYP-D3(BJ)": 10.46, "CCSD(T)": 10.59}, {"member": "e⁻ + Si(SiH3)2 → Si(SiH3)⁺ + SiH3 + 2 e⁻", "ωB97M-V": 10.22, "PBE0-D3(BJ)": 10.42, "r²SCAN-D4": 10.42, "B2GP-PLYP-D3(BJ)": 10.25, "CCSD(T)": 10.31}, {"member": "e⁻ + Si(SiH3)3 → Si(SiH3)2⁺ + SiH3 + 2 e⁻", "ωB97M-V": 10.39, "PBE0-D3(BJ)": 10.54, "r²SCAN-D4": 10.51, "B2GP-PLYP-D3(BJ)": 10.43, "CCSD(T)": 10.53}, {"member": "e⁻ + Si5H12 → Si(SiH3)3⁺ + SiH3 + 2 e⁻", "ωB97M-V": 10.29, "PBE0-D3(BJ)": 10.36, "r²SCAN-D4": 10.3, "B2GP-PLYP-D3(BJ)": 10.28, "CCSD(T)": 10.38}], "agreement": {"margin": 0.05, "all methods": {"on_each_member's_sign": {"agree": 4, "disagree": 0}, "on_each_pair's_order": {"agree": 4, "disagree": 1, "too_close_to_tell": 1}}, "PBE0-D3(BJ) against ωB97M-V": {"on_each_member's_sign": {"agree": 4, "disagree": 0}, "on_each_pair's_order": {"agree": 4, "disagree": 1, "too_close_to_tell": 1}, "mean_difference": 0.175, "mean_absolute_difference_as_percent_of_the_mean_size": 1.7, "mean_absolute_difference_in_changes_between_members_as_percent_of_their_mean_size": 93.2}, "r²SCAN-D4 against ωB97M-V": {"on_each_member's_sign": {"agree": 4, "disagree": 0}, "on_each_pair's_order": {"agree": 4, "disagree": 1, "too_close_to_tell": 1}, "mean_difference": 0.15, "mean_absolute_difference_as_percent_of_the_mean_size": 1.5, "mean_absolute_difference_in_changes_between_members_as_percent_of_their_mean_size": 117.8}, "B2GP-PLYP-D3(BJ) against ωB97M-V": {"on_each_member's_sign": {"agree": 4, "disagree": 0}, "on_each_pair's_order": {"agree": 4, "disagree": 0, "too_close_to_tell": 2}, "mean_difference": 0.0225, "mean_absolute_difference_as_percent_of_the_mean_size": 0.3, "mean_absolute_difference_in_changes_between_members_as_percent_of_their_mean_size": 20.5}, "CCSD(T) against ωB97M-V": {"on_each_member's_sign": {"agree": 4, "disagree": 0}, "on_each_pair's_order": {"agree": 5, "disagree": 0, "too_close_to_tell": 1}, "mean_difference": 0.12, "mean_absolute_difference_as_percent_of_the_mean_size": 1.2, "mean_absolute_difference_in_changes_between_members_as_percent_of_their_mean_size": 35.6}}}, {"quantity": "the threshold at 0 K of dissociative attachment, with the electron on what remains, in eV", "methods_and_checks": ["A threshold is the least energy that an electron has to bring for the parts at rest, with no barrier or resonance calculated, and a negative one means that the step gives out energy. Single points in PySCF, in a triple-zeta basis with diffuse functions (quadruple zeta for CCSD(T)), on ωB97X-D3(BJ) structures, with a shared spin–orbit shift and, unless the value is vertical, zero-point energy. A member may never have been made. Each ion has the lowest form that any start reached. Other isomers weren't searched for, and may lie lower. Thresholds of attachment aren't checked against measurements."], "members": [{"member": "e⁻ + Si(SiH3) → Si⁻ + SiH3", "ωB97M-V": 1.26, "PBE0-D3(BJ)": 1.07, "r²SCAN-D4": 0.89, "B2GP-PLYP-D3(BJ)": 1.2, "CCSD(T)": 1.07}, {"member": "e⁻ + Si(SiH3)2 → Si(SiH3)⁻ + SiH3", "ωB97M-V": 1.09, "PBE0-D3(BJ)": 0.81, "r²SCAN-D4": 0.59, "B2GP-PLYP-D3(BJ)": 0.98, "CCSD(T)": 0.91}, {"member": "e⁻ + Si(SiH3)3 → Si(SiH3)2⁻ + SiH3", "ωB97M-V": 0.59, "PBE0-D3(BJ)": 0.65, "r²SCAN-D4": 0.52, "B2GP-PLYP-D3(BJ)": 0.72, "CCSD(T)": 0.6}, {"member": "e⁻ + Si5H12 → Si(SiH3)3⁻ + SiH3", "ωB97M-V": 0.62, "PBE0-D3(BJ)": 0.66, "r²SCAN-D4": 0.53, "B2GP-PLYP-D3(BJ)": 0.74, "CCSD(T)": 0.67}], "agreement": {"margin": 0.05, "all methods": {"on_each_member's_sign": {"agree": 4, "disagree": 0}, "on_each_pair's_order": {"agree": 5, "disagree": 0, "too_close_to_tell": 1}}, "PBE0-D3(BJ) against ωB97M-V": {"on_each_member's_sign": {"agree": 4, "disagree": 0}, "on_each_pair's_order": {"agree": 5, "disagree": 0, "too_close_to_tell": 1}, "mean_difference": -0.0925, "mean_absolute_difference_as_percent_of_the_mean_size": 16.0, "mean_absolute_difference_in_changes_between_members_as_percent_of_their_mean_size": 50.4}, "r²SCAN-D4 against ωB97M-V": {"on_each_member's_sign": {"agree": 4, "disagree": 0}, "on_each_pair's_order": {"agree": 5, "disagree": 0, "too_close_to_tell": 1}, "mean_difference": -0.258, "mean_absolute_difference_as_percent_of_the_mean_size": 28.9, "mean_absolute_difference_in_changes_between_members_as_percent_of_their_mean_size": 63.3}, "B2GP-PLYP-D3(BJ) against ωB97M-V": {"on_each_member's_sign": {"agree": 4, "disagree": 0}, "on_each_pair's_order": {"agree": 5, "disagree": 0, "too_close_to_tell": 1}, "mean_difference": 0.02, "mean_absolute_difference_as_percent_of_the_mean_size": 11.8, "mean_absolute_difference_in_changes_between_members_as_percent_of_their_mean_size": 36.3}, "CCSD(T) against ωB97M-V": {"on_each_member's_sign": {"agree": 4, "disagree": 0}, "on_each_pair's_order": {"agree": 5, "disagree": 0, "too_close_to_tell": 1}, "mean_difference": -0.0775, "mean_absolute_difference_as_percent_of_the_mean_size": 12.1, "mean_absolute_difference_in_changes_between_members_as_percent_of_their_mean_size": 36.7}}}]}